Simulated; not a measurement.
{"title": "SiH₂CH₃* → SiH* + CH₄(g), at two bonded surface atoms (Ge–SiH₂CH₃ and Ge–H) on otherwise H-covered Si(110)", "sort": "elimination from an adsorbed fragment", "process": "epitaxy on Si from the vapour, or its doping, pretreatment or contamination", "equation": "SiH₂CH₃* → SiH* + CH₄(g)", "surface": "H-covered Si(110): unreconstructed. Each dangling bond bears H, except at the reacting site. The site is two bonded surface atoms (Ge and Ge), of which the first bears SiH₂CH₃ and the second H. In the equation, * marks a group on the surface.", "series": [{"series": "elimination from an adsorbed fragment, as the reaction changes (crystal: Si; face: (110); cover of the other sites: H; site: two bonded surface atoms; site's atoms: Ge and Ge)", "what_changes": "the reaction", "here": "SiH₂CH₃* → SiH* + CH₄(g), at two bonded surface atoms (Ge–SiH₂CH₃ and Ge–H)"}, {"series": "elimination from an adsorbed fragment, as the face changes (reaction: SiH₂CH₃* → SiH* + CH₄(g); crystal: Si; cover of the other sites: H; site's atoms: Ge and Ge)", "what_changes": "the face", "here": "(110), at two bonded surface atoms (Ge–SiH₂CH₃ and Ge–H)"}, {"series": "elimination from an adsorbed fragment, as the site's atoms change (reaction: SiH₂CH₃* → SiH* + CH₄(g); crystal: Si; face: (110); cover of the other sites: H; site: two bonded surface atoms)", "what_changes": "the site's atoms", "here": "at two bonded surface atoms (Ge–SiH₂CH₃ and Ge–H)"}], "method": {"slab": "The slab has 5 atomic layers, and was built at the bulk's r²SCAN+rVV10 lattice constants. Its lowest layer is held, as is the underside's ending of H. The top's reconstruction and cover were chosen, and weren't tested against others. For this record DFT relaxed all but the 24 held atoms of the slab's 90 (Ge₂Si₅₉CH₂₈), in a periodic cell of 11.53 by 10.87 Å at 90° (1.25 nm²) that is 25 Å high.", "dft": "Plane-wave PAW DFT in our DFT code, with a cutoff of 510 eV (around which the plane waves fade out), a 2×2 mesh of k-points shifted from Γ by 0.5 and 0.5 of a step, Gaussian smearing of 0.02 eV and a dipole correction. Each gas is one molecule in a box, at the same cutoff. Structures were converged on r²SCAN+rVV10's own forces, to 0.03 eV/Å unless a doubt says otherwise, by our optimiser, in which a learned potential only chooses the next point. Each energy is then a single point with a search for lower electronic states, magnetic ones included. The values in HSE06-D3(BJ), rev-vdW-DF2, RPBE and ωB97M-V are such single points on r²SCAN+rVV10's structures, and not those methods' own minima or saddles. RPBE has no dispersion term, so can put a state that dispersion binds, as it does a large adsorbed molecule, far too high.", "search": "Paths were searched with the potential PET-MAD (PET-MAD-S 1.6, learned from r²SCAN without spin), with D3(BJ) added. From 1 choice of reacting atoms it relaxed 106 poses with the bonds half made, tried to climb from 12 of them to saddles, and drove the bonds from 10 other starts, and found 9 paths, repeats included. One of the lowest paths was then tried in DFT. Each saddle has a negative curvature in DFT, and was followed down on both sides. A lower path, or another reaction altogether, may exist.", "clusters": "A value “on a cluster” is the slab's in ωB97M-V, plus the named method's less ωB97M-V's on CH12GeSi2, which is cut from each structure around the reacting atoms, with H on its 6 cut bonds. A gas is its own cluster. Those runs are our DFT code's, all-electron and scalar-relativistic, with the functionals in x2c-TZVPPall with added diffuse functions, and with no counterpoise correction. CCSD(T) is on restricted Hartree–Fock orbitals, with a frozen core and frozen natural orbitals, in x2c-TZVPPall, and MP2 adds the step to x2c-QZVPPall with diffuse functions, without extrapolating. Whatever the cluster leaves out, such as most of a molecule's binding by dispersion, stays the hybrid's. As a test of the cut, the change from r²SCAN+rVV10 to ωB97M-V in the barrier differs by 0.00 eV between cluster and slab, or 0% of that value.", "zero_point_terms": "They are harmonic, from the vibrations of 8 atoms at and around the reacting bonds, with all the others held. Each is for r²SCAN+rVV10's own states, and needn't suit a method whose value is between others.", "warnings": "The optimiser's points go through the program's interface for dynamics, which can warn of a trajectory's energy whenever the search jumps to an unrelated structure. A real change of electronic state at a given structure shows against its single point, and is then listed as a doubt."}, "known_errors": ["This sort of step hasn't been checked against measurements. Where 17 of our saddles' energies from the gas were set against experiments, mostly for small molecules on silicon and metals, r²SCAN+rVV10 was off by 0.38 eV on average (70% of their mean size), and too low in 16. On the same structures the error was 0.30 eV (55%) in rev-vdW-DF2, 0.28 eV (51%) in RPBE.", "In 94 random steps of this kind, a second search with two to four times the tries found a path more than 0.1 eV lower, or one with no barrier, in 6, where barriers averaged 1.0 eV. Six slower ones hadn't ended, and neither search can find a mechanism that wasn't among its routes.", "On our structures, mostly of non-metals, VASP's single points repeated 133 of r²SCAN+rVV10's barriers to 0.008 eV on average (1% of their mean size), and 159 reaction energies to 0.012 eV (1%). A finer k-mesh moved such values by under 0.01 eV on average (under 1%), and by 0.17 eV at most.", "Energies are electronic ones, extrapolated to no smearing, with no zero-point, thermal or entropy terms and no spin–orbit coupling. They hold for this slab and coverage, and the slab's size wasn't varied for this case."], "reacting_bonds": {"site_and_mechanism": "the group's CH₃ leaves with one of its own H atoms", "bonds_to_form": ["C85–H89"], "bonds_to_break": ["Si84–C85", "Si84–H89"]}, "outcome": "One saddle was found on the path.", "values": [{"quantity": "barrier", "definition": "The energy of the saddle less that of the path's start.", "eV": {"r²SCAN+rVV10": 2.76, "CCSD(T) on a cluster": 2.93, "HSE06-D3(BJ)": 2.82, "rev-vdW-DF2": 2.58, "RPBE": 2.62, "ωB97M-V": 2.95}, "agreement": "The slab's 4 methods with dispersion span 0.37 eV, or 13% of r²SCAN+rVV10's value.", "zero_point_term_to_add_eV": {"r²SCAN+rVV10": -0.07}}, {"quantity": "reverse barrier", "definition": "The energy of the saddle less that of the path's end.", "eV": {"r²SCAN+rVV10": 0.99, "CCSD(T) on a cluster": 1.08, "HSE06-D3(BJ)": 1.11, "rev-vdW-DF2": 1.07, "RPBE": 1.13, "ωB97M-V": 1.14}, "agreement": "The slab's 4 methods with dispersion span 0.15 eV, or 15% of r²SCAN+rVV10's value.", "zero_point_term_to_add_eV": {"r²SCAN+rVV10": -0.06}}, {"quantity": "reaction energy", "definition": "The energy of the products apart less that of the surface before the step. It's negative where the step releases energy. The surface after was relaxed from this path's end, and may not be in its lowest form.", "eV": {"r²SCAN+rVV10": 1.89, "CCSD(T) on a cluster": 1.99, "HSE06-D3(BJ)": 1.86, "rev-vdW-DF2": 1.63, "RPBE": 1.42, "ωB97M-V": 1.96}, "agreement": "The slab's 4 methods with dispersion agree on the sign, and span 0.33 eV, or 17% of r²SCAN+rVV10's value. RPBE, without dispersion, has the same sign as r²SCAN+rVV10.", "zero_point_term_to_add_eV": {"r²SCAN+rVV10": -0.03}}, {"quantity": "reaction energy to the lowest product found", "definition": "The same equation's energy, to the lowest product of a separate search over sites and conformers, which a learned potential proposed and DFT relaxed. No path to that product was calculated. This case's series take this value. Its route or site, before it relaxed: the group's CH₃ leaves with one of its own H atoms. In it Si84 is bonded to H90, H79 and Ge5.", "eV": {"r²SCAN+rVV10": 1.81, "HSE06-D3(BJ)": 1.79, "rev-vdW-DF2": 1.56, "RPBE": 1.35, "ωB97M-V": 1.96}, "agreement": "The slab's 4 methods with dispersion agree on the sign, and span 0.40 eV, or 22% of r²SCAN+rVV10's value. RPBE, without dispersion, has the same sign as r²SCAN+rVV10."}, {"quantity": "reaction energy before anything leaves", "definition": "The energy of the path's end less that of the surface before the step.", "eV": {"r²SCAN+rVV10": 1.75, "CCSD(T) on a cluster": 1.82, "HSE06-D3(BJ)": 1.69, "rev-vdW-DF2": 1.5, "RPBE": 1.5, "ωB97M-V": 1.78}, "agreement": "The slab's 4 methods with dispersion agree on the sign, and span 0.28 eV, or 16% of r²SCAN+rVV10's value. RPBE, without dispersion, has the same sign as r²SCAN+rVV10.", "zero_point_term_to_add_eV": {"r²SCAN+rVV10": 0.0}}, {"quantity": "desorption energy of what leaves", "definition": "The energy of the products apart less that of the path's end. It includes the surface's relaxation afterwards, and no barrier to it was searched for.", "eV": {"r²SCAN+rVV10": 0.15, "CCSD(T) on a cluster": 0.17, "HSE06-D3(BJ)": 0.17, "rev-vdW-DF2": 0.13, "RPBE": -0.07, "ωB97M-V": 0.18}, "agreement": "The slab's 4 methods with dispersion agree on the sign, and span 0.05 eV, or 33% of r²SCAN+rVV10's value. RPBE, without dispersion, has the opposite sign to r²SCAN+rVV10.", "zero_point_term_to_add_eV": {"r²SCAN+rVV10": -0.03}}], "rate_constants": {"about": "log₁₀ of rates in s⁻¹ over one saddle at one site, by harmonic transition-state theory. Each takes its method's energies, and r²SCAN+rVV10's quantum vibrations of the atoms that the zero-point terms cover, with those under 50 cm⁻¹ raised to that. The spread is that of the methods with dispersion. It isn't the whole error, since tunnelling, other paths, anharmonic motion and the other atoms' entropy are left out. None is given where a barrier is too low for the theory, or from a molecule that the method binds by under 3kT. They haven't been checked against measurements, and aren't rates of growth or etching.", "tables": [{"of": "From the path's start over the saddle.", "rates": [{"celsius": 400, "log10_per_second": {"r²SCAN+rVV10": -6.9, "CCSD(T) on a cluster": -8.1, "HSE06-D3(BJ)": -7.3, "rev-vdW-DF2": -5.5, "RPBE": -5.8, "ωB97M-V": -8.3}, "spread_in_decades": 2.8}, {"celsius": 600, "log10_per_second": {"r²SCAN+rVV10": -2.2, "CCSD(T) on a cluster": -3.1, "HSE06-D3(BJ)": -2.5, "rev-vdW-DF2": -1.1, "RPBE": -1.3, "ωB97M-V": -3.2}, "spread_in_decades": 2.1}, {"celsius": 800, "log10_per_second": {"r²SCAN+rVV10": 0.8, "CCSD(T) on a cluster": 0.0, "HSE06-D3(BJ)": 0.6, "rev-vdW-DF2": 1.6, "RPBE": 1.5, "ωB97M-V": -0.1}, "spread_in_decades": 1.7}, {"celsius": 1000, "log10_per_second": {"r²SCAN+rVV10": 2.8, "CCSD(T) on a cluster": 2.2, "HSE06-D3(BJ)": 2.6, "rev-vdW-DF2": 3.5, "RPBE": 3.4, "ωB97M-V": 2.1}, "spread_in_decades": 1.4}]}]}, "states": {"about": "All of these are r²SCAN+rVV10's, unless a key names another method. An atom's number is its place in the cell, and a bonded neighbour is any atom within about 1.3 times the sum of the covalent radii, which at a saddle can be a mere contact. Energies count from the surface before the step, with any arriving gas far away. An imaginary wavenumber is from DFT's curvature along a direction that the optimiser's model gave, so its size is a lower limit. Stiff vibrations are the harmonic ones above 1300 cm⁻¹, of the atoms around the reacting bonds alone. Bader's charges are left out where their basins were doubtful, and on a slab with covalent bonds between like atoms, where their signs can mislead. Löwdin's are on another scale, and are too positive by the electrons that their orbitals miss, as their mean shows. A slab's gap and edges are those of the whole thin slab at its k-points, surface states and underside included, so they aren't the material's own. Those points omit Γ, so they can overstate even the slab's gap, and serve only to compare states. Where a molecule has no bound empty level, its LUMO is a state of its box. The dipole is the whole cell's, and is positive where its positive end is on top.", "in_order": [{"state": "the surface before the step", "is": "a minimum", "energy_eV": 0.0, "lengths_Å": {"C85–H89": 2.76, "Si84–C85": 1.87, "Si84–H89": 1.49}, "stiff_vibrations_per_cm": [1451, 1453, 2202, 2212, 3030, 3108, 3118], "bonded_neighbours_Å": {"Si84": "H89 1.49, H90 1.49, C85 1.87, Ge5 2.39", "C85": "H88 1.09, H87 1.09, H86 1.09, Si84 1.87", "H89": "Si84 1.49"}, "loewdin_charges_e": {"Si84": 0.63, "C85": -0.75, "H89": -0.09, "mean of all atoms": 0.04}, "gap_eV": {"r²SCAN+rVV10": 2.04, "HSE06-D3(BJ)": 2.48}, "band_edges_from_the_vacuum_eV": {"r²SCAN+rVV10": {"highest_filled": -5.09, "lowest_empty": -3.05}, "HSE06-D3(BJ)": {"highest_filled": -5.33, "lowest_empty": -2.86}}, "dipole_e_Å": 0.13}, {"state": "the path's start", "is": "a minimum", "energy_eV": -0.03, "lengths_Å": {"C85–H89": 2.77, "Si84–C85": 1.87, "Si84–H89": 1.48}, "stiff_vibrations_per_cm": [1451, 1453, 2193, 2220, 3022, 3107, 3112], "bonded_neighbours_Å": {"Si84": "H89 1.48, H90 1.49, C85 1.87, Ge5 2.39", "C85": "H87 1.09, H88 1.09, H86 1.09, Si84 1.87", "H89": "Si84 1.48"}, "loewdin_charges_e": {"Si84": 0.63, "C85": -0.75, "H89": -0.09, "mean of all atoms": 0.04}, "gap_eV": {"r²SCAN+rVV10": 2.04, "HSE06-D3(BJ)": 2.47}, "dipole_e_Å": 0.13}, {"state": "the saddle", "is": "a saddle", "energy_eV": 2.74, "lengths_Å": {"C85–H89": 1.52, "Si84–C85": 2.28, "Si84–H89": 1.52}, "angles_deg": {"Si84–C85–H89": 41, "Si84–H89–C85": 97}, "imaginary_wavenumber_per_cm": 1172, "stiff_vibrations_per_cm": [1441, 1456, 2126, 2171, 3044, 3149, 3171], "bonded_neighbours_Å": {"Si84": "H90 1.49, H89 1.52, C85 2.28, Ge5 2.39", "C85": "H86 1.09, H88 1.09, H87 1.09, Si84 2.28", "H89": "Si84 1.52"}, "loewdin_charges_e": {"Si84": 0.19, "C85": -0.57, "H89": 0.11, "mean of all atoms": 0.04}, "gap_eV": {"r²SCAN+rVV10": 1.94, "HSE06-D3(BJ)": 2.39}, "dipole_e_Å": 0.15}, {"state": "the path's end", "is": "a minimum", "energy_eV": 1.75, "lengths_Å": {"C85–H89": 1.09, "Si84–C85": 3.47, "Si84–H89": 3.09}, "bonded_neighbours_Å": {"Si84": "H90 1.52, H78 1.86, Ge5 2.48", "C85": "H86 1.09, H88 1.09, H87 1.09, H89 1.09", "H89": "C85 1.09"}, "loewdin_charges_e": {"Si84": 0.12, "C85": -0.64, "H89": 0.2, "mean of all atoms": 0.04}, "gap_eV": {"r²SCAN+rVV10": 1.68, "HSE06-D3(BJ)": 2.16}, "dipole_e_Å": -0.03, "other_bonds_since_the_reactants": "H78–Si84 formed"}, {"state": "the surface after the step", "is": "a minimum", "stiff_vibrations_per_cm": [2025], "bonded_neighbours_Å": {"Si84": "H90 1.52, H78 1.83, Ge5 2.48"}, "loewdin_charges_e": {"Si84": 0.12, "mean of all atoms": 0.04}, "gap_eV": {"r²SCAN+rVV10": 1.64, "HSE06-D3(BJ)": 2.12}, "band_edges_from_the_vacuum_eV": {"r²SCAN+rVV10": {"highest_filled": -5.32, "lowest_empty": -3.68}, "HSE06-D3(BJ)": {"highest_filled": -5.55, "lowest_empty": -3.43}}, "dipole_e_Å": -0.09, "other_bonds_since_the_reactants": "H78–Si84 formed"}, {"state": "the leaving gas", "is": "a molecule of CH₄", "lengths_Å": {"C85–H89": 1.09}, "bonded_neighbours_Å": {"C85": "H86 1.09, H89 1.09, H88 1.09, H87 1.09", "H89": "C85 1.09"}, "loewdin_charges_e": {"C85": -0.65, "H89": 0.21, "mean of all atoms": 0.04}, "homo_lumo_gap_eV": {"r²SCAN+rVV10": 9.74, "HSE06-D3(BJ)": 10.18}}]}, "structures": {"about": "Positions in Å of the reacting groups and the atoms that hold them, with the vacuum along +z. The slab is periodic in its plane, so two bonded atoms may be printed a cell apart. The minima and saddles are r²SCAN+rVV10's.", "the path's start": "Ge5 5.78 2.75 14.98; H78 3.81 5.93 16.09; Si84 5.60 3.67 17.18; C85 6.53 2.54 18.35; H86 6.39 2.87 19.38; H87 6.17 1.51 18.26; H88 7.60 2.54 18.13; H89 6.10 5.07 17.30; H90 4.15 3.68 17.51", "the saddle": "Ge5 5.79 2.73 14.97; H78 3.82 5.94 16.09; Si84 5.67 3.91 17.05; C85 6.15 2.02 18.21; H86 5.75 2.12 19.22; H87 5.56 1.34 17.62; H88 7.19 1.69 18.23; H89 6.65 3.45 18.11; H90 4.28 3.74 17.58", "the path's end": "Ge5 5.70 2.91 15.02; H78 4.17 5.74 16.01; Si84 5.29 4.53 16.86; C85 6.32 1.81 18.75; H86 5.92 2.21 19.68; H87 5.51 1.67 18.03; H88 6.79 0.84 18.94; H89 7.07 2.49 18.35; H90 3.98 3.82 17.18"}, "run_times": ["relaxations with the learned potential PET-MAD and D3(BJ) (90 atoms): 20 s on 8 vCPUs (AMD EPYC).", "search for the step's paths with the learned potential PET-MAD and D3(BJ) (90 atoms): 3,895 s on 16 vCPUs (AMD EPYC).", "r²SCAN+rVV10 relaxation in our DFT code, with the learned potential PET-MAD choosing the steps, 5 runs (85 to 90 atoms): 34 to 120 s each on 16 vCPUs (AMD EPYC, Intel Xeon).", "r²SCAN+rVV10 single point in our DFT code, with a search for lower electronic states, 9 runs (85 to 90 atoms): 85 to 255 s each on 16 vCPUs (AMD EPYC, Intel Xeon).", "r²SCAN+rVV10 search for saddles and their ends in our DFT code, with the learned potential PET-MAD choosing the steps (90 atoms): 456 s on 16 vCPUs (AMD EPYC).", "search for the lowest product with the learned potential PET-MAD and D3(BJ) (90 atoms): 98 s on 16 vCPUs (Intel Xeon).", "r²SCAN+rVV10 relaxation of a molecule in our DFT code, with the learned potential PET-MAD choosing the steps (5 atoms): 35 s on 8 vCPUs (Intel Xeon).", "r²SCAN+rVV10 single point of a molecule in our DFT code, with a search for lower electronic states (5 atoms): 25 s on 8 vCPUs (AMD EPYC).", "rev-vdW-DF2 single point in our DFT code, with a search for lower electronic states, 2 runs (85 to 90 atoms): 48 to 84 s each on 16 vCPUs (AMD EPYC, AMD EPYC 9755).", "RPBE single point in our DFT code, with a search for lower electronic states, 2 runs (85 to 90 atoms): 55 to 65 s each on 16 vCPUs (AMD EPYC 9755, Intel Xeon).", "HSE06-D3(BJ) single point in our DFT code, with a search for lower electronic states (85 atoms): 16 s on one H100.", "ωB97M-V single point in our DFT code, with a search for lower electronic states (85 atoms): 42 s on one H100.", "rev-vdW-DF2 single point of a molecule in our DFT code, with a search for lower electronic states (5 atoms): 18 s on 8 vCPUs (AMD EPYC).", "RPBE single point of a molecule in our DFT code, with a search for lower electronic states (5 atoms): 9 s on 8 vCPUs (Intel Xeon).", "HSE06-D3(BJ) single point of a molecule in our DFT code, with a search for lower electronic states (5 atoms): 16 s on 8 vCPUs (Intel Xeon).", "ωB97M-V single point of a molecule in our DFT code, with a search for lower electronic states (5 atoms): 51 s on 8 vCPUs (AMD EPYC).", "HSE06-D3(BJ) single point in our DFT code, with a search for lower electronic states (90 atoms): 17 s on one H200.", "ωB97M-V single point in our DFT code, with a search for lower electronic states (90 atoms): 35 s on one H200.", "rev-vdW-DF2 single points on 4 structures in our DFT code, with a search for lower electronic states (90 atoms): 307 s on 16 vCPUs (AMD EPYC).", "RPBE single points on 4 structures in our DFT code, with a search for lower electronic states (90 atoms): 113 s on 16 vCPUs (AMD EPYC).", "HSE06-D3(BJ) single points on 4 structures in our DFT code, with a search for lower electronic states (90 atoms): 58 s on one H200.", "ωB97M-V single points on 4 structures in our DFT code, with a search for lower electronic states (90 atoms): 149 s on one H200.", "r²SCAN+rVV10 force constants by finite differences in our DFT code, 5 runs (85 to 90 atoms): 161 to 753 s each on 16 vCPUs (AMD EPYC, Intel Xeon).", "r²SCAN+rVV10 force constants by finite differences in our DFT code (5 atoms): 94 s on 8 vCPUs (AMD EPYC).", "single points of a molecule or a capped cluster in HSE06-D3(BJ), ωB97M-V, r²SCAN+rVV10, in a triple-zeta basis, in our DFT code, 6 runs (5 to 16 atoms): 5 to 11 s each on 8 vCPUs (AMD EPYC, Intel Xeon).", "CCSD(T) of a molecule or a capped cluster in a triple-zeta basis, with MP2 in a quadruple-zeta one, in our DFT code, 6 runs (5 to 16 atoms): 6 to 61 s each on 8 vCPUs (AMD EPYC, Intel Xeon)."]}